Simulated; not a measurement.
{"formula": "LaRh3Pd2", "space_group": "P6/mmm", "property": "electric field gradients and quadrupole couplings", "method": {"name": "r²SCAN", "program": "our DFT code", "known_error": "In our tests on 74 crystals, none a known magnet or with a U, 83 quadrupole couplings lay typically 10% from the measured ones, but small ones can be far off, and in four salts with nearly degenerate d orbitals Fe's Mössbauer splittings were mostly 1.6 to 3 times too large."}, "notes": ["The gradients are for atoms at rest. Vzz is the tensor's principal value of largest size. A coupling is the size of eQVzz/h, for the isotope's tabulated quadrupole moment Q (Stone, IAEA, INDC(NDS)-0833, 2021).", "The gradient at Pd is what is left of large parts that cancel. In our repeats of gradients over 0.3 × 10²¹ V/m² that passed our other checks, our DFT code's and VASP's sizes differed by over a quarter at 3 of 36 sites of Pd and 12 of 55 of Pt.", "The gradients are those of the magnetic state, whose order, uneven filling of the orbitals or slight distortion can give a site a gradient or an asymmetry that the structure's symmetry forbids. Where it makes a site's atoms differ, the largest is given. An NQR line leaves out the hyperfine field of that order, which would split it."], "caution": "Some of these results are doubtful; see the notes after them.", "structure": {"cell": {"a": 5.3, "c": 4.362}, "sites": [["La", "1a", 0, 0, 0], ["Rh", "3g", 0.5, 0, 0.5], ["Pd", "2c", "1/3", "2/3", 0]], "relaxed_in": "r²SCAN", "starting_structure": "a calculated one from the Alexandria database"}, "values": {"sites": {"La": {"Vzz_1e21_V_per_m2": 7.93, "asymmetry": 0.0, "Vzz_axis": "along c", "isotope": "139La", "quadrupole_coupling_size_MHz": 39.5, "highest_NQR_line_MHz": 8.46}, "Rh": {"Vzz_1e21_V_per_m2": -1.68, "asymmetry": 0.1}, "Pd": {"Vzz_1e21_V_per_m2": -4.17, "asymmetry": 0.0, "isotope": "105Pd", "quadrupole_coupling_size_MHz": 66.6, "highest_NQR_line_MHz": 20.0}}}, "ground_state": {"method": "r²SCAN", "program": "our DFT code", "energy_above_hull_meV_per_atom": 62, "magnetic_order": "antiferromagnetic", "kind_of_order_is_decided_in_this_method": false}, "notes_on_the_results": {"notes": ["At Rh and Pd, a coarser mesh of k-points may change the gradient by up to a quarter, or by 0.04 × 10²¹ V/m² where it is small.", "The remaining notes are on the crystal's structure and ground state.", "The magnetic order is undecided, since the lowest states are too close to rank with confidence. Only some starts reach its moments, and DFT often gives such a metal moments that the real one lacks, so this one's may not be real."]}, "run_times": {"this_property": ["Our DFT code, r²SCAN single point with electric field gradients, 2 runs (12 atoms, spin-polarised): 23 s (600 k-points) and 32 s (1,152 k-points) on 16 vCPUs (AMD EPYC)."]}}